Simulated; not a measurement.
{"formula": "MgVRhIr", "space_group": "P4mm", "property": "Bader charges", "method": {"name": "r²SCAN, with Bader's analysis of the density", "program": "our DFT code", "known_error": "In our tests on over 100 crystals, our DFT code's and VASP's mean charges of an element differed by 0.01 e in the median, and by about 0.3 e at most, in perchlorates, where our DFT code's match a calculation with all the electrons."}, "notes": ["A Bader charge is not an oxidation state: in a salt it's usually smaller, and in an alloy it also counts how the atoms share the space.", "Our own script averages the atoms' charges, and gives any maximum of the density on a bond between two like atoms of a non-metal or metalloid to those atoms.", "Electrons between the atoms, as in an electride, count as an atom's unless the density has a maximum there.", "The values leave out spin–orbit coupling.", "The remaining notes are on the crystal's structure and ground state.", "r²SCAN can give a metal moments that are too large, or that the real one lacks, and can choose the wrong order."], "caution": "The crystal's structure or ground state is in some doubt; see the notes after the results.", "values": {"mean_charges_e": {"Mg": 1.59, "V": 1.29, "Rh": -1.34, "Ir": -1.54}, "mean_basin_volumes_Å3": {"Mg": 5.1, "V": 8.9, "Rh": 20.9, "Ir": 22.3}}, "structure": {"cell": {"a": 2.915, "c": 6.735}, "sites": [["Mg", "1a", 0, 0, 0], ["V", "1a", 0, 0, 0.4986], ["Rh", "1b", 0.5, 0.5, 0.2663], ["Ir", "1b", 0.5, 0.5, 0.7283]], "relaxed_in": "r²SCAN", "starting_structure": "a calculated one from the Alexandria database"}, "ground_state": {"method": "r²SCAN", "program": "our DFT code", "energy_above_hull_meV_per_atom": 35, "magnetic_order": "ferromagnetic", "kind_of_order_is_decided_in_this_method": false}, "notes_on_the_results": {"notes": ["The remaining notes are on the crystal's structure and ground state.", "The magnetic order is undecided, since the lowest states are too close to rank with confidence."]}, "run_times": {"this_property": ["Our DFT code, r²SCAN single point with Bader charges (4 atoms, 4,096 k-points, spin-polarised): 2.4 min on 4 vCPUs (AMD EPYC)."]}}